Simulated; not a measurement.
{"material": "amorphous SiO₂/largely crystalline HfO₂ with an oxide layer of 75% B and 25% P", "family": "dipole layers between amorphous silica and largely crystalline hafnia", "design": {"dopant": "P", "codopant": "B", "share": 75}, "added_cations_1e14_per_cm2": {"B": 5.44, "P": 1.81}, "method": "Learned potentials made this structure. NEP89 quenched the two films, and PET-MAD relaxed them, and then, with every mass set to 25 u, melted the middle of the stack at 5000 K, held it at 3200 K for 4.5 ps, cooled it to 1400 K in 9 ps and then to 100 K, and relaxed it. r²SCAN at 500 eV (PAW, Γ point, dipole correction) then relaxed it for up to 12 steps, towards 0.12 eV/Å. Atoms tagged 0 stayed where the potentials put them, and those tagged 2 moved as one body. The undoped stacks' and crystalline oxides' values were calculated beforehand in the DFT code, with the same PAW files. A threshold shift is the vacuum step of a blank, which is the same stack with a layer of HfO₂, less this stack's. In trials with P alone, no chain of bonds joined the silica to the hafnia in 3 of 16 cells. The shift of such a cell is that of two separate faces with the oxide between them, and not of a bonded gate stack.", "check_against_measurements": "This method missed its check: for six elements, differences between mean shifts were 0.32 V off, where 0.25 was allowed and predicting no change gives 0.44. That supports a large change's direction, and not its size. The other quantities are unchecked. No measured shift was compared for B. No measured shift was compared for P.", "limits": "There is no silicon channel, gate metal or fixed charge, and the layer was put at the interface by hand. The potentials have no explicit long-range electrostatics. PET-MAD's energies favour large dipoles more than r²SCAN's do, so it probably exaggerates differences between layers. The slab's free faces can set its gap. The melt's height is fixed by an assumed volume for each oxide, which the added thickness mostly repeats.", "note": "This is one small glass. Its step scatters from glass to glass by 0.6 to 1.2 V, depending on the layer, so only the mean of many is a prediction. A state's shares are as the DFT code divides it among the atoms, and another division would give other shares.", "zero_of_the_shifts": "The blank only adds HfO₂ to HfO₂, which should shift nothing, yet its vacuum step lies 0.26 ± 0.05 V from that of the stack with no layer, for an unknown cause. So the zero of these shifts is unsure by about that much, and those from the blank were mostly more negative than the measured ones.", "threshold_shift_of_all_cells_V": {"mean": -0.31, "standard_error": 0.099, "cells": 124, "mean_from_the_stack_with_no_layer": -0.061}, "r2SCAN": {"vacuum_step_hafnia_less_silica_eV": -1.719, "slab_gap_eV": 4.533, "highest_filled_state_shares": {"O": 0.95, "Si": 0.01, "Hf": 0.03, "B": 0.02, "P": 0.0}, "lowest_empty_state_shares": {"O": 0.38, "Si": 0.0, "Hf": 0.62, "B": 0.0, "P": 0.0}, "threshold_shift_V": -0.058, "largest_force_left_eV_per_angstrom": 0.083, "dopants": {"B": {"effective_coordination_number": 2.96, "oxygen_bond_angstrom": 1.367, "share_of_its_oxygens_on_Si": 0.56, "share_of_its_oxygens_on_Hf": 0.31}, "P": {"effective_coordination_number": 3.99, "oxygen_bond_angstrom": 1.534, "share_of_its_oxygens_on_Si": 0.12, "share_of_its_oxygens_on_Hf": 0.88}}, "Si_O_Si_bridges": 42, "oxygens_on_one_Si": 12, "O_O_bonds": 0}, "structure_from_the_learned_potentials": {"cell_angstrom": [10.5, 10.5, 30.0], "elements": "O O Si O Si Si Si O O O O Si O O O O O O O Si O Si O Si O Si Si O O Si O Si O O O O O Si O O Si O Si Si O O Si O O O O Si Si O O O Si O Si O O O O O O O O Si O Si Si O O O O O Hf O O Hf Hf Hf O O Hf O O O O O Hf O O Hf Hf Hf Hf O O O O O Hf O Hf O O O Hf O O O O O O O Hf Hf Hf Hf Hf O Hf Hf O O O O O O Hf O O Hf O O O Hf O O Hf O O O O O O B O B P O O B O O O P B O B O O O O B", "tags": "1010111001001001011010101001001001000011101110100000010011100111011000101121211111112112222112121211112112212112222211111121211111112111122111111111111111111111111111", "positions_angstrom": [[3.555, 1.36, 10.266], [4.858, 1.587, 7.893], [5.12, 7.054, 9.679], [4.294, 5.002, 6.971], [0.364, 3.187, 12.133], [2.988, 1.477, 11.772], [1.982, 8.02, 14.634], [9.667, 4.363, 6.375], [8.791, 8.791, 8.519], [1.492, 2.071, 11.815], [9.619, 6.216, 8.039], [8.195, 3.984, 6.996], [4.739, 6.484, 11.137], [8.882, 0.385, 5.424], [7.023, 5.058, 6.64], [10.061, 3.529, 10.75], [2.601, 3.229, 6.16], [3.128, 10.483, 12.338], [7.669, 2.585, 10.834], [2.325, 1.642, 6.26], [6.617, 3.598, 16.848], [7.65, 1.052, 6.27], [3.333, 8.464, 13.899], [9.894, 7.629, 8.775], [5.427, 8.982, 12.484], [5.708, 5.776, 7.228], [1.197, 8.036, 6.499], [9.505, 6.26, 12.723], [0.794, 8.129, 8.097], [0.125, 5.529, 6.945], [5.929, 8.408, 9.931], [8.999, 10.402, 8.524], [2.305, 1.253, 7.863], [10.095, 5.355, 15.071], [0.942, 1.291, 5.518], [7.701, 0.554, 7.822], [5.988, 5.991, 8.816], [3.509, 1.893, 8.77], [6.885, 10.478, 10.997], [7.718, 7.88, 11.697], [9.226, 1.123, 16.34], [0.524, 9.231, 5.647], [6.541, 8.936, 11.319], [4.164, 9.626, 13.221], [0.968, 4.519, 12.8], [8.339, 3.732, 8.593], [0.226, 5.708, 13.632], [3.242, 3.494, 8.78], [4.696, 9.592, 7.336], [5.389, 7.23, 6.566], [7.774, 2.646, 6.217], [4.857, 0.524, 6.635], [4.173, 8.086, 7.244], [8.122, 5.327, 10.723], [3.883, 7.493, 8.738], [3.593, 0.827, 5.651], [8.542, 3.832, 10.206], [2.52, 7.527, 16.087], [8.785, 6.69, 11.373], [1.544, 5.079, 7.605], [6.196, 0.616, 5.736], [9.882, 2.668, 13.326], [9.674, 10.103, 16.149], [9.902, 7.312, 10.355], [0.556, 6.672, 5.878], [9.187, 0.526, 10.019], [1.393, 6.808, 13.769], [10.387, 0.167, 6.004], [2.803, 8.039, 6.383], [2.924, 4.26, 7.375], [8.089, 1.032, 11.124], [10.269, 0.291, 7.614], [5.066, 2.754, 21.339], [8.51, 0.969, 21.734], [6.138, 4.497, 22.752], [1.965, 9.564, 18.397], [1.863, 6.244, 23.729], [2.664, 6.291, 21.918], [1.902, 2.868, 17.923], [1.588, 6.323, 20.106], [4.325, 6.212, 18.596], [3.744, 3.257, 16.812], [2.229, 6.563, 18.183], [8.528, 8.141, 21.805], [9.548, 0.995, 23.507], [7.396, 2.53, 19.961], [0.54, 1.142, 20.622], [6.136, 0.997, 22.759], [8.334, 2.745, 23.854], [3.193, 7.995, 23.69], [7.026, 6.249, 22.134], [5.148, 1.72, 16.213], [9.938, 9.816, 19.32], [1.863, 9.741, 23.732], [4.156, 7.998, 21.891], [7.026, 2.746, 22.134], [1.527, 2.746, 19.952], [8.332, 6.239, 23.849], [7.904, 6.25, 20.327], [6.191, 5.413, 18.477], [7.533, 9.599, 19.968], [0.616, 8.007, 20.706], [9.55, 4.495, 23.494], [0.874, 9.206, 14.769], [6.269, 2.16, 18.32], [3.189, 0.993, 23.68], [0.112, 2.737, 22.791], [3.385, 7.924, 19.95], [7.026, 9.747, 22.137], [8.567, 4.278, 21.729], [0.745, 4.497, 20.556], [8.332, 9.741, 23.86], [0.111, 6.242, 22.793], [0.11, 9.741, 22.802], [6.136, 7.997, 22.761], [0.823, 4.49, 24.567], [4.135, 4.514, 21.819], [4.102, 1.004, 21.823], [3.881, 9.679, 18.716], [9.222, 4.651, 19.788], [9.162, 6.656, 16.261], [3.323, 4.937, 19.889], [9.548, 7.995, 23.503], [9.149, 7.948, 19.829], [3.191, 4.497, 23.679], [8.32, 7.888, 17.916], [3.116, 0.755, 19.983], [2.617, 9.684, 21.908], [4.502, 2.855, 18.572], [5.147, 6.262, 21.203], [6.911, 9.272, 17.989], [5.07, 9.749, 21.25], [0.823, 0.995, 24.576], [9.089, 1.074, 19.764], [0.352, 7.358, 16.993], [4.02, 5.151, 16.94], [9.974, 2.818, 19.249], [1.862, 2.742, 23.727], [0.822, 7.989, 24.574], [5.633, 0.315, 18.624], [1.326, 9.83, 20.203], [10.208, 6.273, 19.24], [2.142, 2.663, 15.668], [2.613, 2.788, 21.783], [8.527, 0.868, 12.685], [3.514, 4.368, 11.335], [6.357, 9.992, 16.126], [1.67, 7.176, 17.087], [3.886, 10.11, 16.662], [10.094, 9.133, 15.279], [5.031, 0.217, 15.862], [3.977, 2.406, 12.704], [0.002, 2.047, 16.675], [8.981, 1.717, 13.657], [5.291, 8.133, 18.223], [7.134, 6.006, 16.147], [8.212, 1.074, 17.682], [7.058, 4.998, 17.28], [4.442, 5.328, 11.727], [5.026, 4.681, 12.839], [4.151, 3.69, 12.384], [4.742, 0.167, 14.351], [9.216, 8.138, 14.982], [8.535, 4.894, 17.79], [8.529, 1.602, 14.955], [1.277, 2.499, 16.688]]}, "structure_after_r2SCAN": {"cell_angstrom": [10.5, 10.5, 30.0], "elements": "O O Si O Si Si Si O O O O Si O O O O O O O Si O Si O Si O Si Si O O Si O Si O O O O O Si O O Si O Si Si O O Si O O O O Si Si O O O Si O Si O O O O O O O O Si O Si Si O O O O O Hf O O Hf Hf Hf O O Hf O O O O O Hf O O Hf Hf Hf Hf O O O O O Hf O Hf O O O Hf O O O O O O O Hf Hf Hf Hf Hf O Hf Hf O O O O O O Hf O O Hf O O O Hf O O Hf O O O O O O B O B P O O B O O O P B O B O O O O B", "tags": "1010111001001001011010101001001001000011101110100000010011100111011000101121211111112112222112121211112112212112222211111121211111112111122111111111111111111111111111", "positions_angstrom": [[3.591, 1.346, 10.266], [4.858, 1.587, 7.893], [5.124, 7.057, 9.677], [4.294, 5.002, 6.971], [0.417, 3.115, 12.091], [3.049, 1.448, 11.782], [2.2, 7.86, 14.665], [9.667, 4.363, 6.375], [8.791, 8.791, 8.519], [1.524, 1.969, 11.796], [9.619, 6.216, 8.039], [8.195, 3.984, 6.996], [4.717, 6.512, 11.139], [8.882, 0.385, 5.424], [7.023, 5.058, 6.64], [10.107, 3.457, 10.712], [2.601, 3.229, 6.16], [3.273, 10.486, 12.406], [7.709, 2.559, 10.847], [2.325, 1.642, 6.26], [6.995, 3.387, 16.933], [7.65, 1.052, 6.27], [3.49, 8.382, 13.885], [9.894, 7.629, 8.775], [5.533, 8.942, 12.479], [5.708, 5.776, 7.228], [1.197, 8.036, 6.499], [9.654, 6.267, 12.711], [0.794, 8.129, 8.097], [0.125, 5.529, 6.945], [5.981, 8.381, 9.923], [8.999, 10.402, 8.524], [2.305, 1.253, 7.863], [10.221, 5.208, 15.004], [0.942, 1.291, 5.518], [7.701, 0.554, 7.822], [5.988, 5.991, 8.816], [3.509, 1.893, 8.77], [6.952, 10.442, 10.988], [7.787, 7.834, 11.694], [9.485, 0.998, 16.376], [0.524, 9.231, 5.647], [6.623, 8.895, 11.303], [4.3, 9.581, 13.253], [1.057, 4.448, 12.719], [8.339, 3.732, 8.593], [0.357, 5.632, 13.59], [3.242, 3.494, 8.78], [4.696, 9.592, 7.336], [5.389, 7.23, 6.566], [7.774, 2.646, 6.217], [4.857, 0.524, 6.635], [4.173, 8.086, 7.244], [8.203, 5.289, 10.758], [3.883, 7.493, 8.738], [3.593, 0.827, 5.651], [8.584, 3.797, 10.202], [2.81, 7.325, 16.076], [8.873, 6.66, 11.382], [1.544, 5.079, 7.605], [6.196, 0.616, 5.736], [9.953, 2.619, 13.304], [9.943, 9.977, 16.24], [9.953, 7.305, 10.346], [0.556, 6.672, 5.878], [9.23, 0.52, 10.015], [1.568, 6.679, 13.785], [10.387, 0.167, 6.004], [2.803, 8.039, 6.383], [2.924, 4.26, 7.375], [8.14, 1.008, 11.133], [10.269, 0.291, 7.614], [5.404, 2.571, 21.383], [8.848, 0.786, 21.784], [6.474, 4.317, 22.805], [2.28, 9.342, 18.485], [2.199, 6.063, 23.781], [3.002, 6.108, 21.975], [2.181, 2.692, 17.959], [1.934, 6.17, 20.151], [4.676, 6.033, 18.652], [4.016, 3.098, 16.841], [2.586, 6.398, 18.216], [8.865, 7.97, 21.86], [9.884, 0.814, 23.559], [7.717, 2.347, 20.032], [0.862, 0.999, 20.687], [6.472, 0.816, 22.812], [8.67, 2.564, 23.906], [3.529, 7.815, 23.743], [7.362, 6.069, 22.186], [5.425, 1.571, 16.269], [10.265, 9.661, 19.396], [2.2, 9.56, 23.785], [4.498, 7.814, 21.951], [7.363, 2.565, 22.187], [1.856, 2.589, 19.998], [8.668, 6.059, 23.902], [8.248, 6.082, 20.39], [6.526, 5.174, 18.581], [7.848, 9.405, 20.013], [0.952, 7.842, 20.775], [9.886, 4.315, 23.546], [1.121, 9.057, 14.87], [6.544, 1.999, 18.41], [3.525, 0.812, 23.732], [0.448, 2.556, 22.843], [3.741, 7.712, 20.009], [7.363, 9.566, 22.19], [8.903, 4.1, 21.782], [1.086, 4.334, 20.619], [8.668, 9.56, 23.912], [0.447, 6.062, 22.846], [0.446, 9.56, 22.854], [6.472, 7.816, 22.813], [1.16, 4.31, 24.619], [4.469, 4.335, 21.874], [4.44, 0.82, 21.882], [4.198, 9.488, 18.762], [9.576, 4.494, 19.85], [9.416, 6.493, 16.289], [3.663, 4.761, 19.94], [9.885, 7.815, 23.555], [9.484, 7.79, 19.882], [3.527, 4.316, 23.731], [8.652, 7.731, 17.968], [3.445, 0.556, 20.038], [2.958, 9.503, 21.965], [4.765, 2.671, 18.605], [5.492, 6.078, 21.258], [7.24, 9.116, 18.021], [5.408, 9.566, 21.314], [1.159, 0.815, 24.628], [9.419, 0.926, 19.813], [0.666, 7.02, 16.986], [4.375, 4.971, 16.995], [10.309, 2.663, 19.298], [2.198, 2.562, 23.779], [1.158, 7.809, 24.626], [5.95, 0.136, 18.684], [1.646, 9.676, 20.28], [10.555, 6.118, 19.304], [2.392, 2.57, 15.698], [2.949, 2.605, 21.835], [8.593, 0.822, 12.688], [3.537, 4.376, 11.268], [6.617, 9.838, 16.156], [1.994, 6.932, 17.094], [4.162, 9.966, 16.731], [10.342, 9.005, 15.366], [5.295, 0.069, 15.912], [3.972, 2.45, 12.706], [0.256, 1.936, 16.695], [9.109, 1.627, 13.667], [5.628, 7.962, 18.257], [7.396, 5.807, 16.241], [8.496, 0.931, 17.736], [7.388, 4.796, 17.368], [4.376, 5.377, 11.742], [4.849, 4.784, 12.929], [4.09, 3.742, 12.389], [4.941, 0.051, 14.413], [9.451, 8.02, 15.076], [8.873, 4.745, 17.857], [8.769, 1.436, 14.988], [1.536, 2.374, 16.718]]}, "run_times": ["melt and quench of 2 cells with the learned potential PET-MAD, 64 runs (166 atoms): 1,981 to 5,864 s each on 4 vCPUs (AMD EPYC, Intel Xeon).", "r²SCAN relaxation, 127 runs (166 atoms): 99 to 917 s each on 16 vCPUs (AMD EPYC, Intel Xeon).", "HSE06 single point, 4 runs (166 atoms): 399 to 1,049 s each on 16 vCPUs (AMD EPYC, Intel Xeon)."]}